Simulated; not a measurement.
{"fragment": "Ni", "formula": "Ni", "face": "δ-Ni₂Si(100)", "about": "Part of a network of reactions for the thermal atomic layer deposition of Ni2Si on itself. The slab was cut from the crystal at rev-vdW-DF2's lattice (a = 5.016, b = 3.715, c = 7.040 Å), and is 6.9 Å thick, with its lowest 44% of atoms held and Ni outermost. In rev-vdW-DF2 it had the lowest surface energy, by only 1 to 3%, of 57 endings of 9 low-index faces that aren't polar, each in its smallest cell, at chemical potentials midway between those of the film's equilibria with its two neighbouring solids. In rev-vdW-DF2's tests of this slab with Cl, CO and an adatom, a finer k-mesh than the energies' moved an energy of adsorption by up to 0.007 eV (0.5%), a wider cell (where the site was the same) by 0.009 eV (0.7%), and more held layers by 0.07 eV (5.0%), where the percentages are of those energies' mean size. The film is taken to be this form of the crystal, though it may grow in another, or be amorphous.", "method": "Plane-wave PAW DFT. rev-vdW-DF2 made the structures and vibrations, from starts that learned potentials proposed, and r²SCAN+rVV10, optB88-vdW and RPBE are single points on those structures. optB88-vdW is close kin to rev-vdW-DF2, so their agreement shows little, and RPBE has no dispersion, so it binds large fragments too weakly. A star marks what is adsorbed. Each fragment is alone in its cell on a clean face, where a film that grows is crowded and rough. Energies are electronic, with no zero-point energy unless they say so. The slab is Ni48Si24, with its lowest 32 atoms held, in a cell of 1.05 nm² by 20 Å, with a dipole correction. Its k-mesh is 2×2 shifted for structures and 3×3 for energies, which are extrapolated from a Gaussian smearing of 0.2 eV. Each energy had a search for lower electronic states. rev-vdW-DF2's also tested for a magnet, and the other methods have spin only where it found one. Free molecules and solids were relaxed in rev-vdW-DF2 too, in cells and meshes of their own, and each method has one cutoff for them and the slab. Atoms count as bonded within 1.22 times the sum of their covalent radii plus 0.1 Å, and hollows of different stacking aren't told apart. Wavenumbers are with the slab held still, so by the reduced mass the stretch of a bond to one of its atoms is too low, by up to about half where that atom is much the lighter.", "search": "The learned potential PET-MAD relaxed 32 starts, which were made by docking it at random sites. Another learned potential relaxed 48 more starts. DFT relaxed 2 of the proposed structures.", "known_errors": ["Against 9 binding energies of H, O and small molecules on Ru, Rh and Ir, derived from measurements, the mean absolute error was 0.33 eV (29% of the mean size) in rev-vdW-DF2, 0.49 (43%) in r²SCAN+rVV10, 0.33 (29%) in optB88-vdW and 0.29 (25%) in RPBE. In rev-vdW-DF2, all of them were too strong. RPBE's error is mostly that of NH₃ and two alkanes, which it binds too weakly or not at all. In rev-vdW-DF2, 7 differences between them of over 0.2 eV (0.61 on average) were 25% off, and 100% had the right sign. So rev-vdW-DF2 missed our pass mark (0.2 eV and 25%, with differences under 50% off and 85% right in sign). Trends between faces are barely tested. No measured case had a halogen, a precursor or a large ligand, or was on Mo or a compound.", "A random 75 early fragments were searched again, about three times as hard and from another seed. In rev-vdW-DF2 that found a state over 0.1 eV lower (3% of a mean formation energy) in 6 of them, by at most 0.8 eV. The larger ones among them had had about 50 to 65 starts on PET-MAD, where later ones have 112."], "formation_energy_eV": {"reaction": "Ni(solid) → Ni*", "rev-vdW-DF2": 0.06, "r²SCAN+rVV10": 0.2, "optB88-vdW": 0.02, "RPBE": -0.08, "range": "0.28 eV, of values near zero (0.18 eV without RPBE)", "signs": "differ, but only by RPBE's"}, "in_rev-vdW-DF2": {"bonded": "Ni to 4 Ni and 3 Si", "bonds_to_the_slab_Å": {"Ni1–Si(s)": [2.31, 2.31, 2.54], "Ni1–Ni(s)": [2.36, 2.51, 2.51, 2.69]}, "bader_charge_e": -0.1, "work_function_eV": {"clean": 4.95, "with_it": 4.91}, "d_band_centre_of_the_bonded_atoms_when_clean_eV": -1.72, "largest_move_of_a_slab_atom_Å": 0.45, "wavenumbers_cm-1": "135 189 205", "poses_and_their_eV_above_it_on_the_structures_mesh": [["Ni to 4 Ni and 3 Si", 0.0], ["Ni to 4 Ni and 1 Si", 1.02]], "structure_Å": "Ni1 0.00 0.00 0.34; Ni(s) -0.16 -0.17 -2.01; Ni(s) 1.49 1.58 -1.25; Si(s) -1.71 -1.80 -0.19; Si(s) 2.06 -0.58 -0.53; Si(s) -0.69 2.03 -0.53; Ni(s) 0.45 -2.23 -0.72; Ni(s) -2.25 0.32 -0.72"}, "run_times": ["a search for a fragment's poses with the learned potential PET-MAD (73 atoms): 58 s on 16 vCPUs (AMD EPYC).", "relaxations with a learned potential, and not DFT (73 atoms): 6 s on one shared H100.", "rev-vdW-DF2 relaxation of a slab, 3 runs (72 to 73 atoms): 23 to 151 s each on 16 vCPUs (AMD EPYC).", "rev-vdW-DF2 single point on a slab, with a search for lower electronic states, 3 runs (72 to 73 atoms): 23 to 330 s each on 16 vCPUs (AMD EPYC).", "r²SCAN+rVV10 single point on a slab, with a search for lower electronic states, 2 runs (72 to 73 atoms): 119 to 344 s each on 16 vCPUs (AMD EPYC, Intel Xeon).", "optB88-vdW single point on a slab, with a search for lower electronic states, 2 runs (72 to 73 atoms): 31 to 42 s each on 16 vCPUs (AMD EPYC).", "RPBE single point on a slab, with a search for lower electronic states, 2 runs (72 to 73 atoms): 19 to 31 s each on 16 vCPUs (AMD EPYC).", "rev-vdW-DF2 force constants of an adsorbate by finite differences in the DFT code (73 atoms): 81 s on 16 vCPUs (AMD EPYC)."]}